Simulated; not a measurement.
{"formula": "AgSbAsO6", "space_group": "C2/c", "property": "refractive index and optical absorption", "method": {"name": "r²SCAN by independent particles, moved to HSE06's gap, without excitons, local fields, phonons or spin–orbit coupling", "program": "dft", "known_error": "We have no test on magnets, and in our tests on 54 other crystals with direct gaps over 1.2 eV, it missed the refractive index measured below the gap by 3% on average."}, "notes": ["The onsets share the error of HSE06's gap. We have no test on such magnets, and in our tests on 44 magnetic insulators of 3d metals HSE06 missed the measured gap by 0.7 eV on average.", "Coordinates of k are in the reciprocal axes of the conventional cell.", "The remaining notes are on the crystal's structure and ground state.", "r²SCAN can choose the wrong magnetic order, or give one to a crystal that really has none."], "caution": "Some of these results are doubtful; see the notes after them.", "structure": {"cell": {"a": 5.004, "b": 8.95, "c": 9.625, "beta": 92.28}, "sites": [["Ag", "4a", 0, 0, 0], ["Sb", "4e", 0, 0.3023, 0.25], ["As", "4e", 0, 0.6346, 0.25], ["O", "8f", 0.1413, 0.4793, 0.3564], ["O", "8f", 0.1788, 0.2282, 0.8565], ["O", "8f", 0.2055, 0.1496, 0.3625]], "relaxed_in": "r²SCAN", "starting_structure": "a calculated one from the Alexandria database"}, "values": {"refractive_index_at_long_wavelengths": 2.35, "electronic_permittivity": 5.53, "refractive_index_at_589_nm": 3.69, "refractive_index_at_589_nm_by_polarisation": {"along b": 2.43, "at 43° from c": 2.65, "at 45° from a": 5.35}, "birefringence_at_long_wavelengths": 0.545, "birefringence_at_589_nm": 2.918, "abbe_number": null, "onset_of_direct_absorption_at_1_per_μm_eV": 2.05, "onset_above_band_gap_eV": 0.11, "onset_of_direct_absorption_at_10_per_μm_eV": 2.06, "direct_absorption_at_589_nm_per_μm": 20, "efficiency_of_an_ideal_solar_cell_0.5_μm_thick_by_direct_absorption_percent": 20.3}, "ground_state": {"method": "r²SCAN", "program": "dft", "energy_above_hull_meV_per_atom": 33, "magnetic_order": "antiferromagnetic"}, "notes_on_the_results": {"notes": ["Every transition is moved up by 1.33 eV, which makes the least direct gap 2.05 eV, as in HSE06. The band gap in HSE06 is 1.94 eV, and without phonons nothing is absorbed between the two.", "The transition across r²SCAN's least direct gap, at a point near k = (0.22, 0.34, −0.11), is weak: its Kane energy 2|p|²/m is 0.12 eV, as a mean over polarisations. No transition at that point up to 3.0 eV higher has a mean Kane energy of 1 eV. But absorption is strong just above that gap, so the transition across the least direct gap doesn't describe the edge.", "The polarisations' onsets lie close together: their spread, from where one reaches 1 per μm to where all do, is 0.02 eV.", "Up to 9 eV, the mean ε₂, smoothed, has peaks of 8.1 at 2.2 eV, 4.7 at 2.9 eV, 2.7 at 3.9 eV and 1.9 at 7.1 eV.", "Light of 589 nm lies above the direct gap, so the index there is the real part of a complex one, which we haven't tested and which can change fast with the wavelength. The mean index doesn't rise from 656 nm to 486, where it is 2.94 and 2.15, so it has no Abbe number.", "Sunlight (AM1.5G) offers 15.9 mA/cm² above the band gap of 1.94 eV, of which a film 500 nm thick on a mirror, with no reflection at its front, absorbs 13.5 by direct transitions. With only the radiative loss of a perfect absorber with that gap, a film's efficiency would be 20.3%. That is as uncertain as the absorption near the edge.", "The shift exceeds the gap that it corrects, so the strength of the absorption near the edge is uncertain. Where that absorption is strong, the index is uncertain too, even at long wavelengths. In a magnet one shift for all transitions is crude, and those within an ion's own shell, which colour many such crystals, are missing. If p, d or f levels of Sb form a band edge, spin–orbit coupling mixes them, which can brighten a weak or forbidden transition, though not one that parity forbids.", "The remaining notes are on the crystal's structure and ground state.", "The crystal's relaxation began in space group P-31c with 18 atoms in the primitive cell, and didn't keep that symmetry.", "Against the structure on which the magnetic orders were first compared, the lowest one's relaxation strains the crystal by up to 2.6% and shifts atoms by up to 0.34 Å.", "Without a U, the gap in r²SCAN of a compound with moments on an open d shell can be several times too narrow."]}, "run_times": {"this_property": ["HSE06 single point with band energies (18 atoms, 32 k-points, bands at 6 k-points, spin-polarised): 61 s on 16 vCPUs (AMD EPYC).", "r²SCAN single point with independent-particle optics, 2 runs (18 atoms, 180 k-points, spin-polarised): 58 s (1 k-point for the optics, 23 empty bands) and 13 min (50 empty bands) on 16 vCPUs (AMD EPYC).", "Together these used 3.9 vCPU-hours."]}}